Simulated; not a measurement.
{"formula": "Ni3Si0.75Fe0.25", "space_group": "Pm-3m", "property": "random alloy", "of": {"alloy": "Ni3Si1-xFex", "x": 0.25}, "method": {"name": "r²SCAN on a special quasirandom cell of 64 atoms, at 0 K and without the entropy of mixing", "program": "The DFT code, and icet 4.0 for the arrangement", "known_error": "We have no test on such alloys, and in our tests on eight alloys of two metals, the mixing energy missed the measured or fitted one by 17 meV per atom on average, and by 48 in Cu–Au."}, "notes": ["In our tests on metals, r²SCAN made strong magnets' moments 14% too large on average, and gave moments to many that have no magnetic order, which can also shift a mixing energy.", "The cell holds only 4 Fe atoms, so it is a rough stand-in for a random alloy.", "The distances are means over each shared site's 12 nearest atoms.", "r²SCAN puts the magnetic metals Cr, Fe and Co too low in energy beside many of their compounds, so one that has been made can seem unstable, most of all where that element is among its competing phases. In our tests, the formation energies of CoSb, Co₂P, Zr₂Co, HfCo₂, FeGe, FeSi and Cr₃Si lay about 0.1 to 0.2 eV per atom above measured ones, but those of Pt's alloys with Cr or Fe (CrPt₃, FePt, FePt₃ and Fe₃Pt) lay about as far below."], "values": {"mixing_energy_meV_per_atom": 19.6, "interaction_parameter_eV_per_shared_site": 0.419, "formation_energy_eV_per_atom": -0.341, "net_spin_moment_μB_per_atom": 0.41, "mean_sizes_of_spin_moments_in_atomic_spheres_μB": {"Ni": 0.33, "Fe": 3.25}, "density_g_per_cm3": 8.33, "volume_Å3_per_atom": 10.52, "volume_above_vegards_law_percent": 0.1, "mean_nearest_neighbour_distances_Å": {"Ni–Si": 2.46, "Ni–Fe": 2.47}}, "structure": {"cell": {"a": 3.479}, "sites": [["Ni", "3c", 0, 0.5, 0.5], [{"Si": 0.75, "Fe": 0.25}, "1a", 0, 0, 0]], "relaxed_in": "r²SCAN", "starting_structure": "one between the relaxed Ni3Si and FeNi3, both begun in the structure of Ni3Si, which is a calculated one from the Materials Project"}, "ground_state": {"method": "r²SCAN", "program": "dft", "energy_above_hull_meV_per_atom": 20}, "notes_on_the_results": {"notes": ["The mixing energy takes the end members on the cell's own k-points, and would be 19.4 meV per atom with them on their usual meshes. In our tests on small cells of metals, the k-points left errors of up to 4 meV per atom in the mixing energy.", "The cell's spins were started in the ferromagnetic order that was found for FeNi3. No other start was tried, so a lower state may exist, and a real alloy's spins may be disordered. The mixing energy is taken from each end member's own lowest state, which for Ni3Si has no moments.", "The structure is the supercell's average, in Ni3Si's symmetry, and the atoms lie up to 0.03 Å from its sites. A learned potential took the relaxation's first steps, and DFT finished it.", "The formation energy is relative to ferromagnetic fcc Ni, diamond Si and ferromagnetic bcc Fe.", "Another structure of this formula, one from Alexandria in space group P4/mmm, lies 7 meV per atom below the crystal. That structure has a formation energy of −0.348 eV per atom and 10.5 Å³ per atom, and is listed with 16 atoms in its primitive cell. On its own mesh of k-points, that structure's gap is zero in r²SCAN."]}, "run_times": {"this_property": ["r²SCAN single point, 5 runs (4 atoms): from 2 s (256 k-points, spin-polarised) to 8 s (686 k-points, spin-polarised, light settings) on 4 vCPUs, summing to 24 s.", "r²SCAN relaxation, 2 runs (4 atoms, 5 steps): 9 s (5,324 k-points) and 12 s (864 k-points, spin-polarised) on 4 vCPUs.", "r²SCAN single point with band energies (4 atoms, 11×11×11 k-mesh, bands at 190 k-points): 6 s on 4 vCPUs (AMD EPYC 9R45).", "The learned potential PET-OMat, first guess at the structure, which DFT may not use (4 atoms): 6 s on 4 vCPUs (AMD EPYC).", "r²SCAN single point, 12 runs: from 3 s (4 atoms, 256 k-points, spin-polarised) to 28 s (8 atoms, 980 k-points, spin-polarised) on 4 vCPUs (Intel Xeon), summing to 2.1 min.", "r²SCAN single point (64 atoms, 5×5×5 k-mesh, spin-polarised): 11 min on 16 vCPUs (Intel Xeon).", "r²SCAN relaxation (4 atoms, 864 k-points, spin-polarised, 4 steps): 6 s on 4 vCPUs (Intel Xeon).", "r²SCAN relaxation, 3 runs (spin-polarised): from 6 s (4 atoms, 5,324 k-points, 5 steps) to 8.7 min (64 atoms, 4×4×4 k-mesh, 4 steps) on 16 vCPUs, summing to 8.9 min.", "r²SCAN single point with band energies (4 atoms, 5,324 k-points, bands at 176 k-points, spin-polarised): 21 s on 4 vCPUs (Intel Xeon).", "The learned potential PET-OMat, relaxations of the shaken end members, with the choice of their supercell (64 atoms): 21 s on 4 vCPUs (AMD EPYC).", "icet and the learned potential PET-OMat, search for a special quasirandom structure, and its relaxation to start DFT from (64 atoms): 19 s on 4 vCPUs (AMD EPYC).", "Together these used 5.5 vCPU-hours.", "Its runs, timed or not, include those on its pure end members."]}}